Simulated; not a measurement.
{"material": "amorphous SiO₂/largely crystalline HfO₂ with an oxide layer of 75% Li and 25% Eu", "family": "dipole layers between amorphous silica and largely crystalline hafnia", "design": {"dopant": "Li", "codopant": "Eu", "share": 25}, "added_cations_1e14_per_cm2": {"Eu": 1.81, "Li": 5.44}, "method": "Learned potentials made this structure. NEP89 quenched the two films, and PET-MAD relaxed them, and then, with every mass set to 25 u, melted the middle of the stack at 5000 K, held it at 3200 K for 4.5 ps, cooled it to 1400 K in 9 ps and then to 100 K, and relaxed it. r²SCAN in VASP at 420 eV (PAW, Γ point, dipole correction) then relaxed it for up to 12 steps, towards 0.12 eV/Å. Atoms tagged 0 stayed where the potentials put them, and those tagged 2 moved as one body. A threshold shift is the vacuum step of a blank, which is the same stack with a layer of HfO₂, less this stack's. The learned potential is poor for open 4f shells, so it melted Y in place of Eu, and only the DFT relaxation tells the two apart. There Eu is trivalent, with its 4f electrons held in the core, so their levels are left out of the gap. Our DFT code has no PAW file of Eu, Gd or Yb with 4f in the core, so VASP calculated these cells. The undoped ones are our DFT code's.", "check_against_measurements": "This method missed its check: for six elements, differences between mean shifts were 0.32 V off, where 0.25 was allowed and predicting no change gives 0.44. That supports a large change's direction, and not its size. The other quantities are unchecked. No measured shift was compared for Eu. No measured shift was compared for Li.", "limits": "There is no silicon channel, gate metal or fixed charge, and the layer was put at the interface by hand. The potentials have no explicit long-range electrostatics. PET-MAD's energies favour large dipoles more than r²SCAN's do, so it probably exaggerates differences between layers. The slab's free faces can set its gap. The melt's height is fixed by an assumed volume for each oxide, which the added thickness mostly repeats.", "note": "This is one small glass. Its step scatters from glass to glass by 0.6 to 1.2 V, depending on the layer, so only the mean of many is a prediction. A state's shares are of its weight inside VASP's PAW spheres, and another division would give other shares.", "zero_of_the_shifts": "The blank only adds HfO₂ to HfO₂, which should shift nothing, yet its vacuum step lies 0.26 ± 0.05 V from that of the stack with no layer, for an unknown cause. So the zero of these shifts is unsure by about that much, and those from the blank were mostly more negative than the measured ones.", "threshold_shift_of_all_cells_V": {"mean": -0.708, "standard_error": 0.075, "cells": 128, "mean_from_the_stack_with_no_layer": -0.443}, "r2SCAN": {"vacuum_step_hafnia_less_silica_eV": -0.976, "slab_gap_eV": 3.758, "highest_filled_state_shares": {"Si": 0.0, "O": 0.91, "Hf": 0.09, "Li": 0.0, "Eu": 0.0}, "lowest_empty_state_shares": {"Si": 0.0, "O": 0.14, "Hf": 0.86, "Li": 0.0, "Eu": 0.0}, "threshold_shift_V": -0.718, "largest_force_left_eV_per_angstrom": 0.088, "dopants": {"Eu": {"effective_coordination_number": 5.19, "oxygen_bond_angstrom": 2.306, "share_of_its_oxygens_on_Si": 0.64, "share_of_its_oxygens_on_Hf": 0.55}, "Li": {"effective_coordination_number": 2.84, "oxygen_bond_angstrom": 1.995, "share_of_its_oxygens_on_Si": 0.8, "share_of_its_oxygens_on_Hf": 0.33}}, "Si_O_Si_bridges": 42, "oxygens_on_one_Si": 12, "O_O_bonds": 0}, "structure_from_the_learned_potentials": {"cell_angstrom": [10.5, 10.5, 28.0], "elements": "Si O O O O O Si O O O O O Si Si O Si O O O Si O O O Si O Si Si Si O O Si Si O Si Si Si O O O Si Si O Si O O Si O O O O O Si O Si O O O O Si O Si O Si O O O O O O O O O O O O O O O Hf Hf O O O O O Hf Hf Hf Hf O O O O O O O Hf O Hf Hf O Hf O Hf Hf O O O O O Hf O O O O O O Hf O O O Hf O O Hf Hf O Hf O O Hf O Hf Hf O Hf O O O O O O Hf Hf Li Eu O Li Eu O Li O O Li Li Li O O", "tags": "11011111001111111000010010000111011000100000100000101010101000101110011111122212122121211121221121222221222111211212211212111112221221221112221111111111111111", "positions_angstrom": [[9.621, 1.03, 11.775], [1.603, 8.495, 12.1], [5.498, 1.942, 7.899], [5.956, 6.24, 10.905], [8.416, 2.06, 12.322], [3.868, 7.714, 9.966], [2.557, 6.83, 9.552], [0.976, 6.667, 16.233], [8.62, 5.064, 6.799], [3.021, 6.167, 8.105], [3.805, 0.266, 12.493], [6.931, 3.61, 10.789], [5.361, 7.716, 10.609], [6.876, 2.401, 11.934], [2.968, 8.494, 14.979], [6.628, 8.594, 14.4], [3.63, 6.953, 12.956], [2.45, 4.68, 5.896], [6.457, 4.384, 8.128], [3.416, 8.642, 6.36], [3.221, 0.674, 7.539], [8.072, 5.703, 9.488], [1.993, 8.897, 7.156], [6.089, 3.212, 7.076], [7.517, 7.603, 13.421], [8.752, 9.887, 7.421], [2.376, 6.126, 6.59], [6.188, 8.374, 7.911], [5.011, 3.895, 6.073], [3.761, 1.53, 9.974], [2.109, 6.994, 12.353], [5.349, 10.311, 12.398], [9.232, 0.253, 6.121], [7.268, 5.21, 10.847], [7.976, 6.072, 13.766], [0.744, 7.982, 7.682], [3.233, 3.182, 7.891], [9.786, 8.64, 7.593], [1.18, 7.648, 9.209], [7.53, 5.58, 7.915], [8.826, 3.444, 6.7], [0.48, 1.343, 7.739], [0.002, 1.269, 6.179], [3.533, 9.895, 5.329], [2.17, 6.084, 10.958], [3.462, 3.5, 6.292], [7.404, 2.807, 6.229], [4.726, 8.61, 7.293], [8.807, 0.345, 8.74], [3.287, 2.171, 5.385], [5.407, 7.611, 14.808], [3.953, 1.818, 8.44], [0.37, 0.882, 12.785], [2.821, 0.724, 5.932], [1.208, 6.258, 13.543], [9.991, 2.781, 5.772], [6.241, 0.883, 11.468], [9.069, 2.975, 8.242], [3.882, 7.18, 14.566], [6.768, 6.92, 7.493], [9.789, 1.638, 8.799], [0.836, 6.633, 6.752], [0.298, 6.992, 14.774], [7.237, 9.408, 7.247], [5.413, 8.816, 11.753], [10.183, 1.752, 10.352], [7.09, 5.282, 14.904], [3.229, 7.18, 5.679], [1.272, 0.677, 5.418], [8.074, 5.408, 12.269], [5.716, 2.908, 12.923], [6.302, 8.519, 9.507], [3.585, 5.695, 15.221], [9.193, 3.733, 16.849], [9.146, 2.111, 19.01], [10.194, 5.524, 22.621], [2.137, 5.53, 22.661], [7.705, 3.782, 20.852], [2.454, 2.06, 16.462], [0.989, 0.275, 22.241], [0.056, 8.541, 14.39], [10.231, 3.774, 20.664], [2.138, 9.024, 22.661], [1.224, 5.571, 18.645], [4.938, 5.536, 22.602], [10.253, 0.294, 18.541], [3.569, 9.029, 21.126], [0.042, 3.746, 18.387], [2.703, 5.438, 17.178], [5.418, 9.183, 17.116], [4.94, 2.035, 22.604], [1.001, 9.104, 18.007], [10.231, 7.276, 20.664], [4.98, 7.281, 20.644], [1.61, 0.258, 15.801], [6.676, 6.858, 17.649], [8.822, 5.532, 21.149], [4.114, 5.466, 18.867], [8.821, 2.032, 21.148], [0.989, 7.277, 22.243], [7.707, 7.284, 20.853], [6.23, 0.284, 22.236], [4.938, 9.033, 22.6], [2.752, 9.307, 16.909], [0.99, 3.776, 22.243], [2.451, 0.276, 20.843], [4.978, 3.779, 20.648], [8.765, 0.271, 17.144], [9.155, 5.483, 18.824], [3.967, 3.658, 16.962], [6.231, 3.783, 22.236], [6.358, 1.769, 18.49], [3.647, 9.167, 19.026], [7.378, 5.534, 22.665], [3.867, 2.013, 19.098], [2.453, 3.779, 20.846], [10.194, 9.032, 22.62], [7.585, 8.793, 17.565], [9.389, 6.101, 14.629], [2.14, 2.025, 22.66], [3.078, 2.68, 14.692], [6.231, 7.284, 22.233], [9.067, 7.357, 17.045], [3.746, 0.572, 17.04], [5.003, 7.565, 18.533], [8.059, 5.518, 16.885], [6.748, 4.147, 17.586], [3.57, 2.029, 21.129], [7.381, 2.035, 22.671], [7.703, 0.285, 20.854], [5.105, 3.543, 18.609], [7.378, 9.035, 22.666], [3.569, 5.531, 21.128], [5.082, 0.186, 18.575], [2.45, 7.279, 20.841], [8.821, 9.035, 21.147], [9.147, 8.956, 19.036], [1.015, 1.816, 18.118], [1.403, 3.88, 16.706], [4.978, 0.282, 20.647], [10.198, 2.026, 22.617], [10.229, 0.272, 20.661], [10.491, 7.24, 18.432], [7.797, 2.204, 17.16], [10.059, 8.827, 12.352], [5.231, 3.574, 14.925], [6.647, 2.174, 15.642], [9.376, 9.719, 15.317], [1.868, 10.135, 13.686], [7.641, 9.006, 15.553], [4.128, 2.117, 11.741], [3.386, 7.362, 17.303], [8.996, 10.085, 11.495], [2.989, 0.018, 10.676], [2.073, 4.343, 14.462], [7.568, 10.099, 10.377], [6.113, 10.01, 13.787], [6.423, 9.112, 19.224]]}, "structure_after_r2SCAN": {"cell_angstrom": [10.5, 10.5, 28.0], "elements": "Si O O O O O Si O O O O O Si Si O Si O O O Si O O O Si O Si Si Si O O Si Si O Si Si Si O O O Si Si O Si O O Si O O O O O Si O Si O O O O Si O Si O Si O O O O O O O O O O O O O O O Hf Hf O O O O O Hf Hf Hf Hf O O O O O O O Hf O Hf Hf O Hf O Hf Hf O O O O O Hf O O O O O O Hf O O O Hf O O Hf Hf O Hf O O Hf O Hf Hf O Hf O O O O O O Hf Hf Li Eu O Li Eu O Li O O Li Li Li O O", "tags": "11011111001111111000010010000111011000100000100000101010101000101110011111122212122121211121221121222221222111211212211212111112221221221112221111111111111111", "positions_angstrom": [[9.643, 1.14, 11.781], [1.765, 8.713, 11.982], [5.498, 1.942, 7.899], [6.052, 6.349, 10.968], [8.441, 2.177, 12.277], [3.934, 7.736, 9.928], [2.597, 6.869, 9.542], [1.195, 6.965, 16.179], [8.62, 5.064, 6.799], [3.021, 6.167, 8.105], [3.928, 0.458, 12.466], [7.027, 3.762, 10.758], [5.404, 7.796, 10.624], [6.922, 2.502, 11.823], [3.189, 8.757, 14.89], [6.848, 8.832, 14.248], [3.779, 7.179, 12.856], [2.45, 4.68, 5.896], [6.457, 4.384, 8.128], [3.416, 8.642, 6.36], [3.221, 0.674, 7.539], [8.126, 5.786, 9.444], [1.993, 8.897, 7.156], [6.089, 3.212, 7.076], [7.719, 7.828, 13.253], [8.752, 9.887, 7.421], [2.376, 6.126, 6.59], [6.188, 8.374, 7.911], [5.011, 3.895, 6.073], [3.751, 1.526, 9.972], [2.238, 7.207, 12.298], [5.455, 10.491, 12.293], [9.232, 0.253, 6.121], [7.379, 5.346, 10.838], [8.173, 6.311, 13.657], [0.744, 7.982, 7.682], [3.233, 3.182, 7.891], [9.786, 8.64, 7.593], [1.201, 7.662, 9.206], [7.53, 5.58, 7.915], [8.826, 3.444, 6.7], [0.48, 1.343, 7.739], [0.002, 1.269, 6.179], [3.533, 9.895, 5.329], [2.235, 6.186, 10.982], [3.462, 3.5, 6.292], [7.404, 2.807, 6.229], [4.726, 8.61, 7.293], [8.807, 0.345, 8.74], [3.287, 2.171, 5.385], [5.622, 7.848, 14.646], [3.953, 1.818, 8.44], [0.359, 1.087, 12.83], [2.821, 0.724, 5.932], [1.36, 6.523, 13.523], [9.991, 2.781, 5.772], [6.331, 1.002, 11.289], [9.069, 2.975, 8.242], [4.082, 7.441, 14.455], [6.768, 6.92, 7.493], [9.789, 1.638, 8.799], [0.836, 6.633, 6.752], [0.478, 7.285, 14.741], [7.237, 9.408, 7.247], [5.427, 8.981, 11.686], [10.208, 1.792, 10.335], [7.287, 5.533, 14.783], [3.229, 7.18, 5.679], [1.272, 0.677, 5.418], [8.276, 5.577, 12.197], [5.735, 2.974, 12.792], [6.351, 8.547, 9.496], [3.774, 5.969, 15.119], [9.509, 4.048, 16.674], [9.45, 2.407, 18.813], [10.536, 5.838, 22.415], [2.479, 5.844, 22.454], [8.047, 4.096, 20.646], [2.749, 2.339, 16.412], [1.331, 0.588, 22.035], [0.249, 8.824, 14.323], [10.573, 4.087, 20.457], [2.48, 9.337, 22.454], [1.532, 5.874, 18.528], [5.28, 5.85, 22.396], [10.572, 0.584, 18.333], [3.911, 9.342, 20.92], [0.346, 4.059, 18.226], [3.013, 5.731, 17.089], [5.733, 9.46, 16.929], [5.282, 2.349, 22.398], [1.327, 9.376, 17.925], [10.573, 7.59, 20.458], [5.322, 7.594, 20.437], [1.826, 0.534, 15.833], [6.985, 7.152, 17.476], [9.164, 5.845, 20.942], [4.454, 5.758, 18.693], [9.163, 2.346, 20.942], [1.331, 7.59, 22.036], [8.049, 7.597, 20.646], [6.572, 0.598, 22.029], [5.281, 9.347, 22.394], [3.06, 9.59, 16.816], [1.332, 4.089, 22.036], [2.793, 0.59, 20.636], [5.321, 4.093, 20.441], [9.084, 0.578, 16.931], [9.457, 5.783, 18.643], [4.263, 3.938, 16.822], [6.573, 4.096, 22.029], [6.67, 2.068, 18.275], [3.98, 9.488, 18.836], [7.721, 5.847, 22.459], [4.189, 2.31, 18.892], [2.795, 4.093, 20.639], [10.536, 9.346, 22.414], [7.901, 9.09, 17.374], [9.556, 6.394, 14.588], [2.482, 2.339, 22.454], [3.227, 2.887, 14.598], [6.573, 7.597, 22.026], [9.355, 7.664, 16.906], [4.081, 0.846, 16.846], [5.338, 7.865, 18.346], [8.369, 5.818, 16.736], [7.058, 4.431, 17.393], [3.912, 2.342, 20.922], [7.723, 2.349, 22.464], [8.045, 0.599, 20.648], [5.442, 3.828, 18.43], [7.72, 9.349, 22.46], [3.911, 5.845, 20.922], [5.415, 0.485, 18.379], [2.792, 7.592, 20.635], [9.163, 9.348, 20.94], [9.45, 9.298, 18.845], [1.316, 2.15, 18.014], [1.717, 4.192, 16.595], [5.32, 0.596, 20.441], [10.54, 2.339, 22.41], [10.571, 0.586, 20.455], [10.809, 7.546, 18.26], [8.131, 2.511, 16.978], [10.215, 8.971, 12.305], [5.506, 3.838, 14.802], [7.016, 2.442, 15.447], [9.544, 10.149, 15.08], [2.01, 10.444, 13.672], [7.897, 9.249, 15.369], [4.089, 2.272, 11.719], [3.682, 7.649, 17.174], [9.054, 10.177, 11.522], [3.063, -0.064, 10.695], [2.244, 4.585, 14.468], [7.642, 10.143, 10.355], [6.318, 10.235, 13.629], [6.733, 9.416, 19.022]]}, "run_times": ["melt and quench of 2 cells with the learned potential PET-MAD, 64 runs (158 atoms): 2,385 to 8,023 s each on 4 vCPUs (AMD EPYC, Intel Xeon).", "r²SCAN relaxation in VASP, 128 runs (158 atoms): 841 to 3,343 s each on 16 vCPUs (AMD EPYC, Intel Xeon).", "HSE06 single point in VASP, 4 runs (158 atoms): 1,158 to 1,667 s each on 16 vCPUs (AMD EPYC, Intel Xeon)."]}